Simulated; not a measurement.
{"material": "Pb(001) on LaScO₃(100) (orthorhombic perovskite structure)", "family": "metal films on oxides and halides", "design": {"metal": "Pb(001)", "substrate": "LaScO3(100)"}, "interface": "Pb(001) on LaScO₃(100) (orthorhombic perovskite structure)", "metal_structure": "fcc", "model": "A clean film on a clean face, at 0 K. It is strained to a common cell with at least six of its atoms to a layer, and never to a smaller one or a multiple of that, even where the two lattices match, so it usually meets the face at many different sites. The work of adhesion is the work to part them, or twice the metal's surface energy if that is less. The contact angle follows from it by the Young–Dupré equation.", "method": "r²SCAN+rVV10 with PAW at 450 eV, in the DFT code. The learned potential PET-MAD searched for the face's reconstruction and the film's placing, and DFT relaxed the lowest that it found, with the ceramic's lower half held and the film's outer layers rigid. There is no dipole correction. Each material's crystal and surface energy, and an insulator's band edges, were calculated once beforehand, and aren't among this design's timed runs.", "check_against_measurements": {"summary": "The work of adhesion was compared with published wetting, mostly read at second hand (Harding 1970, Ogino 1973, Li 1992, Gladkikh 2015, and others). Nearly all is of liquid drops, whose works were divided by 0.78, the median ratio of the liquids' measured tensions to the calculated surface energies. On 46 pairs, changes were 0.73 J/m² off, against 0.84 for predicting none, but changes of substrate alone were no better than predicting none, and Fe, Co and Ni on silica came out about 1 J/m² too low. So the least change is supported only for a change of metal. A single contact angle, fitted to all pairs, does better, at 0.60. Pairs that reacted in the laboratory were left out, though some are allowed here, such as Ti on MgO. The angle was not scored, and the height and the barrier are unchecked. Three pairs that were found later, on Y₂O₃ and BaTiO₃, were missed by 0.4 to 0.6 J/m², and leave those figures nearly as they are. Only 16 of the listed crystals were compared, so the rest are unchecked, as are films of Sb, Bi and compounds.", "properties": {"work of adhesion": {"bar": "missed, with an error in a change of 0.73 J/m² where at most 0.45 was allowed, and 73% of signs right where 80% were needed", "least_change_taken_as_resolved": "0.8 J/m²"}}, "failed": {"a work of adhesion's change between two substrates": "an error in a change of 0.68 J/m², against a bar of 0.45 and 0.60 for predicting no change"}}, "known_limit": "The work to part is the strained film's, while the metal's surface energy is the unstrained one. The contact angle, the cap on the work of adhesion and any interface energy therefore mix the two, and may be biased where the strain changes the film's area by over 5%, as it does in this cell. The size of that bias wasn't calculated.", "work_of_adhesion_J_per_m2": 0.56, "work_to_part_J_per_m2": 0.56, "work_to_part_before_sides_relax_J_per_m2": 0.69, "work_to_part_by_PET_MAD_J_per_m2": 0.34, "given_back_as_sides_relax_J_per_m2": {"film": 0.08, "ceramic": 0.05}, "contact_angle_degrees": 78, "metal_surface_energy_J_per_m2": 0.47, "ceramic_surface_energy_mean_of_both_faces_J_per_m2": 1.45, "first_layer_above_highest_ceramic_atom_angstrom": 2.48, "first_layer_to_nearest_ceramic_atom": {"Pb–O": {"least_angstrom": 2.43, "mean_angstrom": 3.09, "film_atoms": 12, "film_atoms_near_the_least": 5, "near_means_within_angstrom": 0.35}, "Pb–La": {"least_angstrom": 3.61, "mean_angstrom": 3.94, "film_atoms": 12, "film_atoms_near_the_least": 7, "near_means_within_angstrom": 0.35}, "Pb–Sc": {"least_angstrom": 3.66, "mean_angstrom": 3.99, "film_atoms": 12, "film_atoms_near_the_least": 5, "near_means_within_angstrom": 0.35}}, "in_the_top_angstrom_of_a_cell_of_the_bare_face": "4 O, 1 La and 2 Sc", "area_angstrom2": 137.2, "film_principal_strains": [-0.007, -0.0619], "angle_as_laid_between_film_shortest_in_plane_bond_and_face_shortest_repeat_degrees": 35.5, "k_mesh": [3, 2, 1], "electron_barrier_with_HSE06_edges_eV": 2.13, "ceramic_HSE06_gap_on_its_mesh_eV": 5.86, "barrier_range_over_the_middle_atoms_eV": 0.19, "barrier_definition": "The bulk's HSE06 conduction edge, lined up on the electrostatic potential at the slab's middle atoms, less the slab's r²SCAN+rVV10 Fermi level. The range is the span of those atoms' line-ups. That span is between single sites of a thin, relaxed slab, and isn't the mean's error. In 173 test designs the innermost atoms alone moved the mean by at most about 0.25 eV.", "bulk_HSE06_and_r2SCAN_edges_seconds_on_16_CPUs": 309, "crystals": ["LaScO₃ is indexed in Pnma, with a = 5.776 Å, b = 8.071 Å, c = 5.665 Å, as DFT relaxed it. It started from the Crystallography Open Database's entry 1532823, which PET-MAD relaxed first."], "structure_relaxed_by_PET_MAD": {"cell_angstrom": [[-8.071, 5.665, 0.0], [-8.071, -11.329, 0.0], [0.0, 0.0, 31.998]], "elements": ["O", "O", "O", "O", "O", "O", "La", "La", "La", "O", "O", "O", "Sc", "Sc", "Sc", "Sc", "Sc", "Sc", "O", "O", "O", "La", "La", "La", "O", "O", "O", "O", "O", "O", "O", "O", "O", "O", "O", "O", "La", "La", "La", "O", "O", "O", "Sc", "Sc", "Sc", "Sc", "Sc", "Sc", "O", "O", "O", "La", "La", "La", "O", "O", "O", "O", "O", "O", "O", "O", "O", "O", "O", "O", "La", "La", "La", "O", "O", "O", "Sc", "Sc", "Sc", "Sc", "Sc", "Sc", "O", "O", "O", "La", "La", "La", "O", "O", "O", "O", "O", "O", "O", "O", "O", "O", "O", "O", "La", "La", "La", "O", "O", "O", "Sc", "Sc", "Sc", "Sc", "Sc", "Sc", "O", "O", "O", "La", "La", "La", "O", "O", "O", "O", "O", "O", "Pb", "Pb", "Pb", "Pb", "Pb", "Pb", "Pb", "Pb", "Pb", "Pb", "Pb", "Pb", "Pb", "Pb", "Pb", "Pb", "Pb", "Pb", "Pb", "Pb", "Pb", "Pb", "Pb", "Pb", "Pb", "Pb", "Pb", "Pb", "Pb", "Pb", "Pb", "Pb", "Pb", "Pb", "Pb", "Pb", "Pb", "Pb", "Pb", "Pb", "Pb", "Pb", "Pb", "Pb", "Pb", "Pb", "Pb", "Pb"], "positions_angstrom": [[-12.227, -4.773, 5.501], [-4.155, 0.891, 5.501], [-4.155, -4.773, 5.501], [-7.952, -10.438, 5.5], [-7.952, 0.891, 5.5], [-7.952, -4.773, 5.5], [-10.09, 0.109, 6.211], [-10.09, -5.555, 6.211], [-2.018, 0.109, 6.211], [-6.054, -7.992, 6.114], [-6.054, 3.338, 6.114], [-6.054, -2.327, 6.114], [-7.97, -2.997, 6.434], [-7.97, -8.661, 6.434], [-7.97, 2.668, 6.434], [-12.209, -2.997, 6.433], [-4.138, 2.668, 6.433], [-4.138, -2.997, 6.433], [-10.09, -3.208, 6.499], [-10.09, -8.872, 6.499], [-10.09, 2.457, 6.499], [-14.126, -5.694, 6.536], [-6.055, -0.03, 6.536], [-6.055, -5.694, 6.536], [-11.725, -1.199, 7.526], [-11.725, -6.863, 7.526], [-3.653, -1.199, 7.526], [-8.454, -1.199, 7.526], [-8.454, -6.863, 7.526], [-8.454, 4.466, 7.526], [-12.518, -3.946, 8.154], [-4.447, 1.719, 8.154], [-4.447, -3.946, 8.154], [-7.659, -9.612, 8.153], [-7.659, 1.718, 8.153], [-7.659, -3.947, 8.153], [-10.09, -2.731, 8.971], [-10.09, -8.396, 8.971], [-2.019, -2.731, 8.971], [-6.054, -6.23, 9.076], [-14.125, -6.23, 9.076], [-6.054, -0.566, 9.076], [-8.049, -5.694, 9.234], [-8.049, 5.636, 9.234], [-8.049, -0.029, 9.234], [-12.13, -5.694, 9.233], [-4.059, -0.029, 9.233], [-4.059, -5.694, 9.233], [-10.09, -5.135, 9.326], [-2.018, 0.529, 9.326], [-10.09, 0.529, 9.326], [-14.125, -2.891, 9.602], [-6.054, 2.774, 9.602], [-6.054, -2.891, 9.602], [-11.69, -1.675, 10.446], [-11.69, -7.339, 10.446], [-3.618, -1.675, 10.446], [-8.489, -1.675, 10.446], [-8.489, -7.339, 10.446], [-8.489, 3.99, 10.446], [-12.5, -4.515, 11.006], [-4.425, 1.151, 11.005], [-4.425, -4.514, 11.003], [-7.676, -10.178, 11.007], [-7.68, 1.149, 11.004], [-7.677, -4.515, 11.003], [-10.086, -0.042, 11.814], [-10.092, -5.716, 11.809], [-2.018, -0.046, 11.808], [-6.052, -7.961, 12.059], [-6.054, 3.374, 12.04], [-6.054, -2.297, 12.045], [-8.089, -2.842, 12.182], [-8.089, -8.51, 12.19], [-8.086, 2.824, 12.18], [-12.087, -2.841, 12.177], [-4.021, 2.821, 12.194], [-4.016, -2.839, 12.186], [-10.09, -3.393, 12.387], [-10.09, -9.054, 12.402], [-10.088, 2.278, 12.391], [-14.124, -5.574, 12.44], [-6.056, 0.092, 12.432], [-6.05, -5.568, 12.428], [-11.684, -1.1, 13.292], [-11.68, -6.763, 13.304], [-3.607, -1.097, 13.293], [-8.5, -1.105, 13.298], [-8.505, -6.769, 13.303], [-8.489, 4.572, 13.282], [-12.484, -3.981, 13.952], [-4.449, 1.679, 13.94], [-4.446, -3.978, 13.93], [-7.659, -9.643, 13.945], [-7.672, 1.673, 13.939], [-7.669, -3.989, 13.937], [-10.1, -2.845, 14.84], [-10.08, -8.504, 14.867], [-10.056, 2.83, 14.856], [-6.051, -6.108, 14.852], [-14.12, -6.106, 14.874], [-6.055, -0.469, 14.848], [-8.154, -5.774, 14.99], [-8.158, 5.548, 14.99], [-8.157, -0.12, 15.002], [-12.025, -5.79, 15.01], [-3.955, -0.102, 14.982], [-12.018, -0.092, 14.981], [-10.085, -5.138, 15.305], [-2.022, 0.532, 15.275], [-10.086, 0.535, 15.262], [-6.018, -8.406, 15.285], [-6.087, 2.907, 15.332], [-6.051, -2.766, 15.309], [-11.913, -1.847, 16.009], [-11.944, -7.568, 16.004], [-3.862, -1.883, 15.995], [-8.238, -1.904, 15.993], [-8.211, -7.552, 16.003], [-8.221, 3.782, 15.967], [-17.766, -4.697, 18.656], [-15.883, -1.849, 18.452], [-13.774, 1.035, 18.547], [-19.81, -7.53, 18.408], [-15.228, -6.761, 18.595], [-13.258, -3.925, 18.649], [-11.292, -1.169, 18.402], [-17.186, -9.601, 18.652], [-20.265, -2.582, 18.412], [-18.36, 0.267, 18.632], [-16.369, 3.092, 18.409], [-22.28, -5.305, 18.432], [-20.059, -5.154, 21.071], [-18.044, -2.315, 21.157], [-15.992, 0.549, 21.085], [-13.992, 3.331, 21.084], [-17.449, -7.193, 21.137], [-15.445, -4.326, 21.165], [-13.426, -1.514, 21.082], [-11.417, 1.294, 21.118], [-14.72, -9.035, 21.096], [-12.706, -6.138, 21.091], [-10.682, -3.308, 21.185], [-8.658, -0.501, 21.052], [-17.766, -4.73, 24.021], [-15.749, -1.897, 24.021], [-13.731, 0.935, 24.021], [-19.784, -7.562, 24.021], [-15.076, -6.618, 24.021], [-13.058, -3.786, 24.021], [-11.04, -0.953, 24.021], [-17.094, -9.45, 24.021], [-20.457, -2.842, 24.021], [-18.439, -0.009, 24.021], [-16.421, 2.823, 24.021], [-22.475, -5.674, 24.021], [-20.121, -5.202, 26.498], [-18.103, -2.369, 26.498], [-16.085, 0.463, 26.498], [-14.067, 3.295, 26.498], [-17.43, -7.09, 26.498], [-15.412, -4.258, 26.498], [-13.394, -1.425, 26.498], [-11.377, 1.407, 26.498], [-14.74, -8.978, 26.498], [-12.722, -6.146, 26.498], [-10.704, -3.314, 26.498], [-8.686, -0.481, 26.498]]}, "structure_relaxed_by_DFT": {"cell_angstrom": [[-8.071, 5.665, 0.0], [-8.071, -11.329, 0.0], [0.0, 0.0, 31.998]], "elements": ["O", "O", "O", "O", "O", "O", "La", "La", "La", "O", "O", "O", "Sc", "Sc", "Sc", "Sc", "Sc", "Sc", "O", "O", "O", "La", "La", "La", "O", "O", "O", "O", "O", "O", "O", "O", "O", "O", "O", "O", "La", "La", "La", "O", "O", "O", "Sc", "Sc", "Sc", "Sc", "Sc", "Sc", "O", "O", "O", "La", "La", "La", "O", "O", "O", "O", "O", "O", "O", "O", "O", "O", "O", "O", "La", "La", "La", "O", "O", "O", "Sc", "Sc", "Sc", "Sc", "Sc", "Sc", "O", "O", "O", "La", "La", "La", "O", "O", "O", "O", "O", "O", "O", "O", "O", "O", "O", "O", "La", "La", "La", "O", "O", "O", "Sc", "Sc", "Sc", "Sc", "Sc", "Sc", "O", "O", "O", "La", "La", "La", "O", "O", "O", "O", "O", "O", "Pb", "Pb", "Pb", "Pb", "Pb", "Pb", "Pb", "Pb", "Pb", "Pb", "Pb", "Pb", "Pb", "Pb", "Pb", "Pb", "Pb", "Pb", "Pb", "Pb", "Pb", "Pb", "Pb", "Pb", "Pb", "Pb", "Pb", "Pb", "Pb", "Pb", "Pb", "Pb", "Pb", "Pb", "Pb", "Pb", "Pb", "Pb", "Pb", "Pb", "Pb", "Pb", "Pb", "Pb", "Pb", "Pb", "Pb", "Pb"], "positions_angstrom": [[-12.227, -4.773, 5.501], [-4.155, 0.891, 5.501], [-4.155, -4.773, 5.501], [-7.952, -10.438, 5.5], [-7.952, 0.891, 5.5], [-7.952, -4.773, 5.5], [-10.09, 0.109, 6.211], [-10.09, -5.555, 6.211], [-2.018, 0.109, 6.211], [-6.054, -7.992, 6.114], [-6.054, 3.338, 6.114], [-6.054, -2.327, 6.114], [-7.97, -2.997, 6.434], [-7.97, -8.661, 6.434], [-7.97, 2.668, 6.434], [-12.209, -2.997, 6.433], [-4.138, 2.668, 6.433], [-4.138, -2.997, 6.433], [-10.09, -3.208, 6.499], [-10.09, -8.872, 6.499], [-10.09, 2.457, 6.499], [-14.126, -5.694, 6.536], [-6.055, -0.03, 6.536], [-6.055, -5.694, 6.536], [-11.725, -1.199, 7.526], [-11.725, -6.863, 7.526], [-3.653, -1.199, 7.526], [-8.454, -1.199, 7.526], [-8.454, -6.863, 7.526], [-8.454, 4.466, 7.526], [-12.518, -3.946, 8.154], [-4.447, 1.719, 8.154], [-4.447, -3.946, 8.154], [-7.659, -9.612, 8.153], [-7.659, 1.718, 8.153], [-7.659, -3.947, 8.153], [-10.09, -2.731, 8.971], [-10.09, -8.396, 8.971], [-2.019, -2.731, 8.971], [-6.054, -6.23, 9.076], [-14.125, -6.23, 9.076], [-6.054, -0.566, 9.076], [-8.049, -5.694, 9.234], [-8.049, 5.636, 9.234], [-8.049, -0.029, 9.234], [-12.13, -5.694, 9.233], [-4.059, -0.029, 9.233], [-4.059, -5.694, 9.233], [-10.09, -5.135, 9.326], [-2.018, 0.529, 9.326], [-10.09, 0.529, 9.326], [-14.125, -2.891, 9.602], [-6.054, 2.774, 9.602], [-6.054, -2.891, 9.602], [-11.69, -1.675, 10.446], [-11.69, -7.339, 10.446], [-3.618, -1.675, 10.446], [-8.489, -1.675, 10.446], [-8.489, -7.339, 10.446], [-8.489, 3.99, 10.446], [-12.501, -4.514, 10.986], [-4.43, 1.153, 10.984], [-4.424, -4.515, 10.986], [-7.675, -10.176, 10.984], [-7.681, 1.15, 10.983], [-7.678, -4.516, 10.985], [-10.086, -0.045, 11.834], [-10.092, -5.718, 11.828], [-2.018, -0.049, 11.836], [-6.05, -7.97, 12.048], [-6.053, 3.356, 12.043], [-6.055, -2.311, 12.034], [-8.087, -2.849, 12.183], [-8.084, -8.514, 12.183], [-8.087, 2.815, 12.178], [-12.087, -2.849, 12.176], [-4.021, 2.813, 12.185], [-4.017, -2.846, 12.187], [-10.089, -3.384, 12.343], [-10.088, -9.04, 12.351], [-10.086, 2.289, 12.351], [-14.126, -5.587, 12.433], [-6.054, 0.075, 12.429], [-6.05, -5.579, 12.426], [-11.706, -1.11, 13.278], [-11.709, -6.771, 13.279], [-3.639, -1.103, 13.268], [-8.488, -1.12, 13.287], [-8.471, -6.769, 13.271], [-8.454, 4.566, 13.26], [-12.478, -3.979, 13.927], [-4.431, 1.667, 13.914], [-4.432, -3.989, 13.915], [-7.676, -9.646, 13.922], [-7.684, 1.657, 13.913], [-7.679, -3.989, 13.922], [-10.092, -2.844, 14.829], [-10.08, -8.518, 14.835], [-10.054, 2.824, 14.85], [-6.05, -6.089, 14.838], [-14.116, -6.083, 14.84], [-6.056, -0.467, 14.815], [-8.15, -5.772, 14.973], [-8.145, 5.548, 14.988], [-8.148, -0.125, 15.003], [-12.027, -5.775, 14.994], [-3.963, -0.109, 14.984], [-12.021, -0.095, 14.978], [-10.084, -5.147, 15.193], [-2.02, 0.506, 15.163], [-10.085, 0.515, 15.195], [-6.027, -8.402, 15.246], [-6.078, 2.912, 15.256], [-6.048, -2.763, 15.283], [-11.917, -1.854, 15.988], [-11.929, -7.549, 15.959], [-3.862, -1.894, 15.957], [-8.23, -1.898, 15.98], [-8.222, -7.547, 15.954], [-8.217, 3.781, 15.933], [-17.784, -4.723, 18.592], [-16.008, -1.899, 18.387], [-13.809, 0.973, 18.527], [-19.822, -7.583, 18.406], [-15.258, -6.872, 18.513], [-13.382, -4.102, 18.506], [-11.339, -1.274, 18.38], [-17.234, -9.818, 18.629], [-20.194, -2.508, 18.299], [-18.306, 0.41, 18.654], [-16.385, 3.145, 18.417], [-22.105, -5.121, 18.269], [-20.032, -5.114, 20.928], [-18.078, -2.264, 21.037], [-15.967, 0.601, 21.014], [-14.06, 3.435, 20.835], [-17.524, -7.32, 20.952], [-15.537, -4.374, 20.981], [-13.553, -1.657, 20.806], [-11.531, 1.313, 21.01], [-14.731, -9.07, 20.91], [-12.797, -6.183, 20.928], [-10.703, -3.258, 21.137], [-8.784, -0.518, 21.075], [-17.795, -4.723, 23.678], [-15.777, -1.89, 23.678], [-13.759, 0.942, 23.678], [-19.813, -7.555, 23.678], [-15.104, -6.611, 23.678], [-13.086, -3.779, 23.678], [-11.069, -0.946, 23.678], [-17.122, -9.443, 23.678], [-20.485, -2.835, 23.678], [-18.467, -0.002, 23.678], [-16.45, 2.83, 23.678], [-22.503, -5.667, 23.678], [-20.149, -5.195, 26.154], [-18.131, -2.362, 26.154], [-16.113, 0.47, 26.154], [-14.096, 3.302, 26.154], [-17.458, -7.083, 26.154], [-15.441, -4.251, 26.154], [-13.423, -1.418, 26.154], [-11.405, 1.414, 26.154], [-14.768, -8.971, 26.154], [-12.75, -6.139, 26.154], [-10.732, -3.307, 26.154], [-8.714, -0.474, 26.154]]}, "run_times": ["search of a film's placings with PET-MAD (168 atoms): 89 s on 16 vCPUs (Intel Xeon).", "r²SCAN+rVV10 relaxation of a slab, 5 runs (48 to 168 atoms): 63 to 907 s each on 16 vCPUs (AMD EPYC, Intel Xeon).", "r²SCAN+rVV10 levels of a slab (168 atoms): 181 s on 16 vCPUs (AMD EPYC)."]}